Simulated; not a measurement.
{"molecule": "NiF2", "what": "The cross section and rate for the ionisation of nickel difluoride by electrons, with its polarisability, in the gas", "formula": "F2Ni", "about": "Each species is calculated as one molecule in vacuum, in its lowest form found. Molecules are chosen to fill series, and some have never been made.", "series": ["The ions of MF2, in the gas", "The ions of NiFX, in the gas", "The ions of NiX2, in the gas", "The ions of NiCp₂₋ₙFₙ, in the gas", "The ions of Ni(MeCp)₂₋ₙFₙ, in the gas", "The ions of Ni(EtCp)₂₋ₙFₙ, in the gas", "The ions of NiH₂₋ₙFₙ, in the gas", "The ions of NiFₙ, in the gas", "The ions of NiF₂₋ₙClₙ, in the gas", "The ions of NiF₂₋ₙ(NH2)ₙ, in the gas", "The ions of NiF₂₋ₙ(OH)ₙ, in the gas", "The ions of NiF₂₋ₙ(acac)ₙ, in the gas", "The ions of NiF₂₋ₙ(iPr-amd)ₙ, in the gas", "The ions of NiF₂₋ₙ(dmap)ₙ, in the gas", "The ions of NiF₂₋ₙ(dmamp)ₙ, in the gas"], "method": {"structure": "The lowest form found of the neutral, a triplet, from starts that the learned potential OrbMol-v2 proposed. It was relaxed in ωB97X-D3(BJ), in PySCF.", "cross_section": "The binary-encounter-Bethe (BEB) model of Kim and Rudd (Phys. Rev. A 50, 3954), a formula with no fitted constant, on the binding and kinetic energies of Hartree–Fock orbitals from PySCF 2.15.1. Those are in def2-TZVP. The level with the largest share (85%) of the orbital that ωB97X-D3(BJ)'s ion lacks is moved to ωB97M-V's vertical ionisation energy, as is any that lies above that, and the others keep Hartree–Fock's energies, which are often too deep. The rates depend strongly on those levels, so they're rougher than the peak. It's the total over all the ions that a collision gives, but leaves out excitation followed by autoionisation. Orbitals of like energies are listed together. Atoms beyond Ne have that basis uncontracted, and SBKJC core potentials, after Huo and Kim (Chem. Phys. Lett. 319, 576). Ionisation from those cores is left out.", "on_G₀W₀'s_levels": "The same sum, on ωB97X-D3(BJ)'s orbitals in that basis, with their binding energies from PySCF's G₀W₀ (density-fitted, by analytic continuation), and with no level moved. Each estimates a band of the photoelectron spectrum, without spin–orbit coupling, though beyond about 20 eV a real band often breaks up into satellites. Levels that DFT puts deeper than 40 eV only keep DFT's energies, and are marked so. A level's make-up is Löwdin's, in the free atoms' orbitals. Each spin has levels of its own, which only roughly stand for the ion's multiplets.", "dipole_and_polarisability": "ωB97M-V without its VV10 term, in PySCF, with all electrons in x2c-TZVPPall and diffuse functions. The polarisability is the electronic part alone, from the dipole in small static fields."}, "checks_against_measurements": ["On 1 measured peak cross section of a transition metal's compound, BEB on Hartree–Fock's levels is off by 0.30 Å² (2.0%), but that is too few to judge. BEB on G₀W₀'s levels is off by 9.7%.", "The rates, and the cross sections away from the peak, aren't checked.", "On 23 measured first photoelectron bands of transition metals' compounds (mostly closed shells), G₀W₀ is off by a mean of 0.25 eV (2.6%) and at most 0.7 eV, which passes the limit of 5% that was set beforehand. Their deeper levels aren't checked.", "On 16 measured polarisabilities (of hydrides, halides, three metallocenes and OsO4), ωB97M-V is off by a mean of 0.31 Å³ (3.6%), which passes the limit of 6% that was set beforehand, as do its trends. It had no case like this one, so this counts as unchecked."], "vertical_ionisation_energy_eV": {"ωB97M-V": 12.5, "PBE0-D3(BJ)": 12.18, "r²SCAN-D4": 11.78, "B2GP-PLYP-D3(BJ)": 12.56, "CCSD(T)": 12.51}, "Hartree–Fock_orbitals_[binding_eV,kinetic_eV,electrons]": [[15.2, 140.0, 1, "moved to the ionisation energy"], [15.9, 123.4, 1], [16.0, 103.0, 2], [16.3, 79.9, 4], [16.8, 82.8, 4], [18.0, 238.4, 2], [20.6, 248.4, 2], [20.9, 169.6, 1], [22.3, 198.0, 1], [23.2, 239.7, 2], [41.3, 105.7, 4], [86.7, 125.9, 1], [88.5, 125.5, 2], [94.5, 127.3, 2], [96.8, 128.5, 1], [134.6, 66.3, 1], [140.8, 67.0, 1], [714.1, 1013.4, 4]], "BEB_cross_section_Å²": {"15 eV": 0.0347, "20 eV": 0.551, "30 eV": 1.9, "50 eV": 3.45, "70 eV": 4.17, "100 eV": 4.58, "200 eV": 4.47, "500 eV": 3.18, "1000 eV": 2.1}, "its_peak": {"eV": 130, "Å²": 4.67}, "BEB_rate_coefficient_for_Maxwellian_electrons_m³_per_s": {"kT = 2 eV": {"value": 1.1e-17, "with_the_methods'_highest_and_lowest_ionisation_energies": [1.1e-17, 1.3e-17]}, "kT = 3 eV": {"value": 1.8e-16, "with_the_methods'_highest_and_lowest_ionisation_energies": [1.8e-16, 2e-16]}, "kT = 5 eV": {"value": 2.2e-15, "with_the_methods'_highest_and_lowest_ionisation_energies": [2.2e-15, 2.3e-15]}, "kT = 10 eV": {"value": 1.8e-14, "with_the_methods'_highest_and_lowest_ionisation_energies": [1.8e-14, 1.8e-14]}}, "on_G₀W₀'s_levels": {"G₀W₀_levels_[binding_eV,kinetic_eV,electrons,make-up]": [[12.5, 161.2, 1, "50% Ni 3d, 28% F 2p"], [13.5, 154.2, 1, "42% Ni 3d, 39% F 2p"], [13.7, 204.8, 2, "76% Ni 3d, 24% F 2p"], [13.9, 137.7, 2, "80% F 2p, 20% Ni 3d"], [14.4, 80.8, 2, "98% F 2p"], [15.0, 126.6, 2, "64% F 2p, 36% Ni 3d"], [15.1, 84.3, 3, "99% F 2p"], [15.4, 246.3, 2, "99% Ni 3d"], [15.5, 87.1, 1, "98% F 2p"], [17.4, 137.1, 1, "57% F 2p, 38% Ni 3d"], [17.4, 207.8, 2, "81% Ni 3d"], [18.0, 157.0, 1, "49% Ni 3d, 47% F 2p"], [35.9, 107.6, 3, "96% F 2s"], [36.4, 106.6, 1, "90% F 2s"], [76.6, 125.4, 3, "100% Ni 3p", "DFT's"], [79.6, 126.7, 3, "100% Ni 3p", "DFT's"], [117.7, 66.0, 1, "100% Ni 3s", "DFT's"], [120.5, 66.5, 1, "100% Ni 3s", "DFT's"], [673.2, 1012.9, 4, "100% F 1s", "DFT's"]], "BEB_cross_section_Å²": {"15 eV": 0.11, "20 eV": 1.04, "30 eV": 2.63, "50 eV": 4.36, "70 eV": 5.14, "100 eV": 5.59, "200 eV": 5.4, "500 eV": 3.83, "1000 eV": 2.53}, "its_peak": {"eV": 128, "Å²": 5.67}, "BEB_rate_coefficient_for_Maxwellian_electrons_m³_per_s": {"kT = 2 eV": 2.5e-17, "kT = 3 eV": 3.6e-16, "kT = 5 eV": 3.6e-15, "kT = 10 eV": 2.5e-14}, "agreement": "Its first level, at 12.52 eV, is within 1% of ωB97M-V's vertical ionisation energy without its spin–orbit shift. Its peak is 21% above that on Hartree–Fock's levels, and its rate at kT = 3 eV is 95% above theirs."}, "in_ωB97M-V": {"dipole_moment_D": 0.0, "mean_polarisability_Å³": 3.47}, "atoms_in_ωB97X-D3(BJ)_Å": "Ni 0.000 0.000 0.000; F -1.435 0.369 0.860; F 1.435 -0.369 -0.860", "run_times": ["ωB97X-D3(BJ) relaxations of a neutral species, with its vibrations, and its single points in four functionals and with spin–orbit coupling, and its ions at that structure, its Hartree–Fock orbitals and its dipole in small fields, in PySCF (3 atoms): 301 s on 4 vCPUs (Intel Xeon).", "ωB97X-D3(BJ) single points of a neutral and its cation, with the neutral's Hartree–Fock orbitals and G0W0 levels, in PySCF (3 atoms): 79 s on 4 vCPUs (Intel Xeon)."]}